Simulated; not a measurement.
{"formula": "SrZrSb2", "space_group": "R3m", "property": "relaxed structure and formation energy", "method": {"name": "r²SCAN+rVV10", "program": "dft"}, "notes": ["A learned potential took the relaxation's first steps, and DFT finished it. No distortion of lower symmetry was looked for, except any that an order of spins or orbitals brings, so the crystal may be unstable against one.", "The values with spin–orbit coupling rest on a further run, with no atom moved. All the others leave it out.", "The hull is built from a list of measured and predicted phases of these elements, in the same method. Most of those were relaxed by a learned potential and then loosely by DFT, which in a few left the potential's cell as it was.", "In our tests the cohesive energies of 22 transition metals missed by 0.4 eV per atom on average, and a compound carries its elements' errors in proportion.", "The states at the Fermi level are averaged over about 0.1 eV.", "A label such as Sb1 counts that element's sites, in the structure's order."], "structure": {"cell": {"a": 4.256, "c": 23.2}, "sites": [["Sr", "3a", 0, 0, 0], ["Zr", "3a", 0, 0, 0.1704], ["Sb", "3a", 0, 0, 0.5729], ["Sb", "3a", 0, 0, 0.7646]], "relaxed_in": "r²SCAN+rVV10", "before_relaxation": {"source": "a calculated one from the Alexandria database", "space_group": "R3m", "cell": {"a": 4.282, "c": 23.287}, "sites": [["Sr", "3a", 0, 0, 0], ["Zr", "3a", 0, 0, 0.1705], ["Sb", "3a", 0, 0, 0.5729], ["Sb", "3a", 0, 0, 0.7648]]}}, "values": {"formation_energy_eV_per_atom": -0.956, "energy_above_hull_meV_per_atom": 58, "cohesive_energy_eV_per_atom": 4.34, "band_gap_eV": 0.0, "states_at_fermi_level_per_eV_per_atom": 0.24, "unenhanced_sommerfeld_coefficient_mJ_per_K2_per_mol_of_atoms": 0.57, "density_g_per_cm3": 5.78, "volume_Å3_per_atom": 30.33, "magnetic_order": "none", "formation_energy_with_spin_orbit_eV_per_atom": -0.96, "band_gap_with_spin_orbit_eV": 0.0, "states_at_fermi_level_with_spin_orbit_per_eV_per_atom": 0.24, "dimensions_of_bonding": 3, "is_polar": true, "nearest_neighbours_Å": {"Zr–Sb": 2.93, "Sr–Sb": 3.28}, "neighbours": {"Sr": "6 Sb (3 at 3.28 and 3 at 3.35 Å) [trigonal prism]", "Zr": "6 Sb (3 at 2.93 and 3 at 2.98 Å) [octahedron]", "Sb1": "3 Zr at 2.93 Å and 3 Sr at 3.28 Å", "Sb2": "3 Zr at 2.98 Å and 3 Sr at 3.35 Å"}, "shortest_distances_of_other_pairs_Å": {"Sr–Zr": 3.95}, "lowest_mixture_of_other_formulas": [{"formula": "SrSb", "space_group": "P-62m", "share_of_atoms": 0.5, "formation_energy_eV_per_atom": -1.161, "structure_is_by_analogy": true}, {"formula": "ZrSb", "space_group": "P2_13", "share_of_atoms": 0.5, "formation_energy_eV_per_atom": -0.836, "structure_is_from": "the Materials Project"}], "energy_above_that_mixture_meV_per_atom": 42}, "notes_on_the_results": {"notes": ["The formation energy is relative to fcc Sr (ferromagnetic in r²SCAN+rVV10, unlike the real metal; the moments lower that metal by about 8 meV per Sr atom), ω-Zr (lower in r²SCAN+rVV10 than its usual form) and rhombohedral Sb.", "The crystal lies 58 meV per atom above another structure of this formula, one from Alexandria in space group R-3m. That structure has a formation energy of −1.014 eV per atom and 30.0 Å³ per atom, and is listed with 4 atoms in its primitive cell. On its own mesh of k-points, that structure's gap is zero in r²SCAN+rVV10.", "No moments survive from a start with parallel spins.", "Its electrons could fill whole bands, but these overlap the next by at least 0.75 eV."], "on_the_method": {"known_error": "On compounds with a large volume per atom in our tests, it missed measured formation enthalpies by 0.06 eV per atom and volumes by 1.7% on average. Its competing phases and elements may have used any of our builds. Put on one zero, their energies agreed within 0.13 meV per atom in nine of ten, but about one magnetic run in fifty ended in another state."}}, "run_times": {"relaxation_and_ground_state": ["The learned potential PET-MAD, first guess at the structure, which DFT may not use (4 atoms): 9 s on 4 vCPUs (AMD EPYC).", "r²SCAN+rVV10 single point, 3 runs (4 atoms): from 4 s (256 k-points, light settings) to 6 s (256 k-points, spin-polarised, light settings) on 4 vCPUs (AMD EPYC), summing to 16 s.", "r²SCAN+rVV10 relaxation (4 atoms, 392 k-points, 5 steps): 19 s on 4 vCPUs (AMD EPYC).", "r²SCAN+rVV10 relaxation (4 atoms, 2,048 k-points, 4 steps): 56 s on 16 vCPUs (Intel Xeon).", "r²SCAN+rVV10 single point with band energies (4 atoms, 400 k-points, bands at 213 k-points): 11 s on 4 vCPUs (AMD EPYC).", "r²SCAN+rVV10 single point with density of states (4 atoms, 1,323 k-points): 13 s on 16 vCPUs (Intel Xeon).", "r²SCAN+rVV10+SOC single point with density of states (4 atoms, 1,323 k-points): 18 s on 16 vCPUs (AMD EPYC).", "Together these used 27 vCPU-minutes."]}}